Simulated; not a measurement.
{"formula": "Ba5In4Bi5", "space_group": "P4nc", "property": "core-level shift in X-ray photoemission", "of": {"line": "Bi 4f", "reference": "bismuth, in space group 166"}, "method": {"name": "r²SCAN without spin–orbit coupling, with a core electron lifted to the Fermi level on one atom in a supercell of 56 atoms, and the valence electrons relaxed (ΔSCF). Our own script subtracts the reference crystal's result", "program": "VASP 6.6.1", "known_error": "In our tests on 43 lines of metals it missed the measured shifts by 0.3 eV on average, and Pd's and Pt's in intermetallics were about 0.6 too high."}, "notes": ["The sites of Bi are numbered as the structure lists them, and a value without a site is the mean over its atoms.", "A positive shift is a higher binding energy than the reference's. The initial-state part is from the level's depth in the ground state, and the screening part is positive where the hole is screened less well than in the reference. Satellites, vibrations and surfaces are left out.", "The level's depth is from the crystal's own cell, and the screening part from two runs of the supercell with the same settings, with the hole and without. There the hole's atom is a species of its own, and the others may have softer PAW files.", "The reference was calculated at its measured structure."], "caution": "Some of these results are doubtful; see the notes after them.", "structure": {"cell": {"a": 10.633, "c": 9.002}, "sites": [["Ba", "2a", 0, 0, 0], ["Ba", "8c", 0.1049, 0.3115, 0.3223], ["In", "8c", 0.0732, 0.8169, 0.6659], ["Bi", "2a", 0, 0, 0.3852], ["Bi", "8c", 0.1108, 0.6906, 0.005]], "relaxed_in": "r²SCAN+rVV10", "starting_structure": "a calculated one from the Materials Project"}, "values": {"binding_energy_from_the_fermi_level_eV": 155.71, "binding_energy_shift_eV": -1.29, "initial_state_part_eV": -1.05, "screening_part_eV": -0.25, "binding_energy_from_the_fermi_level_by_site_eV": {"Bi1": 155.64, "Bi2": 155.72}, "binding_energy_shift_by_site_eV": {"Bi1": -1.36, "Bi2": -1.28}, "initial_state_part_by_site_eV": {"Bi1": -1.05, "Bi2": -1.04}, "screening_part_by_site_eV": {"Bi1": -0.31, "Bi2": -0.23}, "counted_from": "the Fermi level", "reference_counted_from": "the Fermi level"}, "ground_state": {"method": "r²SCAN+rVV10", "program": "our DFT code", "energy_above_hull_meV_per_atom": 9, "magnetic_order": "none"}, "notes_on_the_results": {"notes": ["In the supercell of the reference, bismuth, the hole raises the Fermi level by 0.3 eV, so these energies may all be too low by up to that much.", "The remaining notes are on the crystal's structure and ground state.", "Spin–orbit coupling takes the ground state's density of states at the Fermi level from 0.61 to 0.46 per eV per atom."]}, "run_times": {"this_property": ["VASP, r²SCAN ground state with its core levels, 2 runs: 60 s (2 atoms, 15×15×15 k-mesh) and 22 min (28 atoms, 96 k-points) on 16 vCPUs (AMD EPYC).", "VASP, r²SCAN ΔSCF core-level binding energy from a ground state and a core-hole run, 3 runs: from 3.5 min (32 atoms, 3×3×3 k-mesh) to 16 min (56 atoms, 16 k-points) on 16 vCPUs, summing to 30 min.", "Together these used 14 vCPU-hours.", "Its runs, timed or not, include those on its reference."]}}